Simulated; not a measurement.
{"formula": "Rb6AuI3Br2", "space_group": "C2/m", "property": "lattice thermal conductivity", "of": {"temperature_K": 600}, "method": {"name": "the phonons' Boltzmann equation with three-phonon, four-phonon and isotope scattering, and wave-like tunnelling between branches, on forces from r²SCAN+rVV10", "program": "The DFT code, phono3py 4.13 and FourPhonon 1.3, with our own scripts for the force constants", "known_error": "In our tests near 300 K, some in PBEsol, crystals that were too anharmonic for this method or had imaginary modes came out at 0.3 to 4 times the measured value."}, "notes": ["I and Br are ordered here on sites with like surroundings, over which a real sample may mix them at random. The conductivity is the ordered model's. Scattering by disorder is left out, so the disordered alloy's may be several times lower, above all where it mixes unlike masses.", "An element's sites are numbered in the order in which the structure lists them.", "Wavevectors q are in the reciprocal axes of the conventional cell.", "The values leave out spin–orbit coupling.", "The remaining notes are on the crystal's structure and ground state.", "In our tests on compounds of Rh, Ir, Pd, Pt or Au with oxygen or a halogen, the gap in r²SCAN+rVV10 was typically 30 to 50% narrower than HSE06's, which may itself be too wide.", "With spin–orbit coupling a gap in r²SCAN+rVV10 is usually too narrow, so it needn't be nearer the real one than the gap without."], "caution": "Some of these results are doubtful; see the notes after them.", "structure": {"cell": {"a": 21.8, "b": 5, "c": 10.011, "beta": 103.18}, "sites": [["Rb", "4i", 0.1635, 0, 0.0947], ["Rb", "4i", 0.1706, 0, 0.5742], ["Rb", "4i", 0.4955, 0, 0.758], ["Au", "2a", 0, 0, 0], ["I", "2c", 0, 0, 0.5], ["I", "4i", 0.334, 0, 0.1659], ["Br", "4i", 0.333, 0, 0.6656]], "relaxed_in": "r²SCAN+rVV10", "starting_structure": "a calculated one from the Alexandria database"}, "values": {"conductivity_W_per_m_K": null}, "ground_state": {"method": "r²SCAN+rVV10", "program": "dft", "energy_above_hull_meV_per_atom": 25, "magnetic_order": "none"}, "notes_on_the_results": {"notes": ["The conductivity isn't settled, since in displacements as large as thermal motion's at 600 K the cubic forces are 48.7% of the harmonic ones, and we trust force constants of the lattice at rest only up to 30%. The fitted force constants give no imaginary phonon.", "Its phonons' widths are on average 12.3% of their frequencies, where we trust this perturbation theory only up to 8%. Without four-phonon scattering, whose calculated rates are unsure once they are so high, the mean width would be 4.4%. The solution itself came to 0.64 W/(m K), as a mean over directions. That and the figures below may be far off, and count as no values. In our tests, crystals that were too anharmonic mostly came out at 0.4 to 0.9 times their measured conductivities, but CuI at 4 times. The force constants were fitted to the forces in 118 randomly displaced supercells, with Born charges found by perturbation theory with r²SCAN.", "By direction, the solution came to 0.58 W/(m K) along a, 0.67 along b and 0.66 along c.", "The heat capacity is 0.93 MJ/(m³ K). In displacements as large as classical thermal motion's, the cubic forces are 49% of the harmonic ones. The strongest bonds set that figure, which says little of a loosely held atom. Over all the modes, most of which carry little heat, the phonons' widths are on average 12.3% of their frequencies, and would be 4.4% without four-phonon scattering. Four-phonon collisions make 30% of the scattering of those that carry the heat.", "Half of the heat is carried by phonons below 26 cm⁻¹, and nine tenths below 56, in a spectrum that reaches 114. Half is carried by free paths of over 5.4 nm, in modes that hold 4.4% of the heat capacity. Half is carried by phonons that are faster than 1.4 km/s, and half by those that live longer than 3.7 ps. These medians follow whichever modes still carry the heat, so more scattering can raise them.", "By frequency, in steps of 10 cm⁻¹ from zero, the shares of the heat are 9, 25, 30, 16, 7, 6 and 4%, with 3% above 70. By branch, counted from the lowest at each wavevector, the first 6 carry 22, 18, 14, 9, 5 and 5%, and the other 30 together 27%.", "These are the 8 modes with the largest shares of the heat on this mesh of 714 wavevectors, each with its number of equivalent wavevectors, its frequency, speed and lifetime, and their joint share: branch 2 at q = (0, 1/17, 1/7), ×4, 6 cm⁻¹, 1.7 km/s, 27 ps, 1.1%; branch 1 at q = (0, 1/17, 0), ×2, 4 cm⁻¹, 0.90 km/s, 150 ps, 0.8%; branch 1 at q = (0, 0, 1/7), ×2, 5 cm⁻¹, 1.9 km/s, 23 ps, 0.8%; branch 1 at q = (1/3, 1/17, −1/7), ×4, 7 cm⁻¹, 1.1 km/s, 40 ps, 0.8%; branch 1 at q = (0, 1/17, 1/7), ×4, 6 cm⁻¹, 1.1 km/s, 40 ps, 0.8%; branch 2 at q = (1/3, 0, 0), ×2, 5 cm⁻¹, 0.86 km/s, 88 ps, 0.7%; branch 1 at q = (1/3, 0, 0), ×2, 5 cm⁻¹, 0.85 km/s, 88 ps, 0.7%; branch 3 at q = (0, 1/17, 0), ×2, 9 cm⁻¹, 2.3 km/s, 15 ps, 0.6%. The modes nearest Γ also stand for the longer waves that the mesh misses, so their shares, and those of the lowest frequencies, depend on the mesh. The four-phonon rates are sampled at random, so the lifetime and share of a mode that is scattered mostly that way can be far off.", "It would be 41% higher without four-phonon scattering, the same with one isotope of each element, and the same by relaxation times, which treat every collision as resisting the flow. Tunnelling between modes gives 30% of it, or 0.19 W/(m K), which is left out of the shares of the heat above. Our own correction for the longest sound waves, which phono3py's mesh samples poorly, gives 3% of the conductivity. In grains of 100 nm, whose walls scatter every phonon, it is 0.60 W/(m K), or 94% as much. That includes 0.19 W/(m K) of tunnelling, which was calculated again with the walls' scattering added to the modes' widths. Of the heat in those grains, tunnelling aside, half is carried below 26 cm⁻¹ and nine tenths below 57, and the lowest three branches carry 51%. With tunnelling, the conductivity within such a grain is 0.54 W/(m K) along a, 0.63 along b and 0.63 along c. Tunnelling isn't calculated again for the mean values without four-phonon scattering and with one isotope of each element, but is held at 0.19 W/(m K).", "By the fitted force constants, the lowest optical mode at Γ is 19 cm⁻¹, moving the atoms mostly along c, with 36% of its kinetic energy on Rb (18% on Rb3), 29% on I (14% on I2 and 14% on I1) and 28% on Au; and the lowest mode of the waves that double the cell, at the zone-boundary point q = (1, 0, 0), is 12 cm⁻¹, moving the atoms mostly along c, with 35% of its kinetic energy on Rb (27% on Rb3), 34% on Au and 26% on I (20% on I1). Under 40 cm⁻¹ the fit can be off by tens of cm⁻¹, and can hide a weak instability. A mode can be low because its atoms are heavy, so these shares needn't show which atom is held most loosely.", "At 600 K its phonons are strongly damped. Heat then also shifts their frequencies, which is left out, and can change the value by a third or more.", "A separate calculation of its harmonic spectrum, by frozen waves, found no imaginary mode at its own wavevectors."]}, "run_times": {"this_property": ["Drawing of randomly displaced supercells: 1 s on 4 vCPUs (AMD EPYC).", "r²SCAN+rVV10 single point, 114 runs: from 6 s (48 atoms, 2 k-points) to 82 s (60 atoms, 4 k-points) on 16 vCPUs, summing to 35 min.", "r²SCAN+rVV10 single point, 8 runs (36 atoms, 2 k-points): 22 to 29 s each on 4 vCPUs (Intel Xeon), summing to 3.4 min.", "r²SCAN DFPT permittivity and Born charges with their ground state (12 atoms, 25 k-points, further k-points of its own for the field's response): 37 s on 16 vCPUs (Intel Xeon).", "phono3py and FourPhonon, phonon Boltzmann transport with three-phonon scattering and randomly sampled four-phonon processes, after a fit of force constants to given forces (12 atoms, 714 three-phonon q-points): 6.9 min on 16 vCPUs (AMD EPYC).", "Together these used 12 vCPU-hours."]}}